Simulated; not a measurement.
{"formula": "Ba3Sn2P4", "space_group": "P2_1/c", "property": "point defect", "of": {"defect": "interstitial H"}, "method": {"name": "HSE06 supercell at one k-point, with the atoms held where r²SCAN+rVV10 left them after a search in PBEsol, and corrected for its size", "program": "VASP 6.6.1, with our DFT code for the band gap and the permittivities, and pydefect 0.10.1 for the correction", "known_error": "Hydrogen's levels were 0.09 eV from measured ones on average in eight semiconductors."}, "notes": ["Charges from +1 to −1 were calculated, in a supercell of 108 atoms whose images lie 13.1 Å apart. There, at one mean-value k-point, away from Γ, VASP relaxed 13 defect structures with PBEsol, and then, with r²SCAN+rVV10, the best at each charge that the defect held. A relaxation stops, often at its first step in the second functional, once it is predicted to gain under 4 meV more in the first or 8 meV in the second, and that gain is counted. One that runs out of steps may have up to 50 meV left. The size correction (after Kumagai and Oba) uses a static permittivity of 16.8 to 18.2 by axis.", "VASP then ran HSE06 on three of the defect's structures and on the perfect cell, with the atoms held. Those are the states that were stable in r²SCAN or might become so, and the hybrid hasn't tested any other charge. The valence-band top is the perfect cell's highest level, moved by r²SCAN's step from its k-point to the true top, and the gap of 1.3 eV is HSE06's by our DFT code. These values leave out spin–orbit coupling, which hardly changes the ground state's gap.", "Only its likeliest places were calculated, so a lower one may have been missed. Only the nearest neighbours are listed, so longer bonds may be left out."], "caution": "The crystal's structure or ground state is in some doubt; see the notes after the results.", "values": {"host_band_gap_eV": 1.34, "stable_charges": [1, -1], "transition_levels": [{"charges": "+1/-1", "above_valence_band_eV": 1.16, "below_conduction_band_eV": 0.19}]}, "structure": {"cell": {"a": 7.906, "b": 19.331, "c": 7.878, "beta": 112.82}, "sites": [["Ba", "4e", 0.1813, 0.1955, 0.0515], ["Ba", "4e", 0.233, 0.0614, 0.5481], ["Ba", "4e", 0.2968, 0.688, 0.9302], ["Sn", "4e", 0.2276, 0.5055, 0.5542], ["Sn", "4e", 0.3542, 0.6203, 0.413], ["P", "4e", 0.0268, 0.5571, 0.7099], ["P", "4e", 0.0694, 0.6793, 0.1989], ["P", "4e", 0.4421, 0.1897, 0.8166], ["P", "4e", 0.4688, 0.072, 0.2811]], "relaxed_in": "r²SCAN+rVV10", "starting_structure": "a measured one from the Crystallography Open Database"}, "ground_state": {"method": "r²SCAN+rVV10", "program": "our DFT code", "energy_above_hull_meV_per_atom": 0, "magnetic_order": "none"}, "notes_on_the_results": {"notes": ["As the Fermi level rises through the gap, the defect's charge goes from +1 to −1. (+1/−1) lies 1.16 eV above the valence-band top and 0.19 eV below the conduction-band bottom. It takes more than one electron at once (negative U), and there the charge 0 lies 0.17 eV higher by a hydrogen-like estimate.", "Counting from the valence-band top, the study from r²SCAN+rVV10's energies, in the same gap, has (+1/−1) at 1.10 eV.", "At a charge of +1, it has 1 P at 1.44 Å. At a charge of −1, it has 4 Ba at 2.59 to 2.63 Å and 3 P at 2.92 to 3.08 Å.", "The remaining notes are on the crystal's structure and ground state.", "At its size, the gap in r²SCAN+rVV10 is typically 20 to 40% too narrow, by our tests, and can be under half the real one."]}, "run_times": {"this_property": ["Our DFT code, r²SCAN single point (36 atoms, 10 k-points): 37 s on 4 vCPUs (AMD EPYC).", "Our DFT code, r²SCAN single point (36 atoms, 48 k-points): 29 s on 16 vCPUs (AMD EPYC).", "Our DFT code, r²SCAN single point with band energies, 3 runs (36 atoms, 10 k-points): from 17 s (bands at 10 k-points) to 42 s (bands at 43 k-points) on 16 vCPUs (AMD EPYC), summing to 78 s.", "Our DFT code, HSE06 single point with band energies (36 atoms, 6 k-points, bands at 3 k-points): 5.1 min on 32 vCPUs (AMD EPYC).", "Our DFT code, r²SCAN single point with band energies (36 atoms, 20 k-points, bands at 4 k-points): 21 s on 16 vCPUs (AMD EPYC).", "Our DFT code, r²SCAN DFPT Γ-point phonons, permittivity and Born charges with their ground state (36 atoms, 24 k-points, further k-points of its own for the field's response): 8.5 min on 16 vCPUs (AMD EPYC).", "pydefect, finite-size charge corrections, 24 runs: 2 to 8 s each on 4 vCPUs (AMD EPYC), summing to 83 s.", "Its runs, timed or not, include those on the perfect crystal, and the semilocal search for the defect's structures."]}}